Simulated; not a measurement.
{"formula": "In2WO4", "space_group": "P-3m1", "property": "dielectric response", "method": {"name": "r²SCAN+U (U = 3 eV on W) perturbation theory, at 0 K", "program": "dft", "known_error": "In our tests against measurements, in r²SCAN without a U, electronic permittivities under 5, in transition metals' compounds, were typically 10% off (4 crystals)."}, "notes": ["The indices and the reflectance, at normal incidence, hold well below the gap and above the vibrations, and the polarisability is by Clausius and Mossotti's relation. A single permittivity is a mean over directions, and the single index and the reflectance follow from the mean electronic permittivity. The principal indices are listed lowest first, and the birefringence is their spread.", "Tensors have x along a and y in the plane of a and b, and a Born tensor is that of the atom at its site's listed position, with a row for each direction of the field. An element's sites are numbered in the structure's order.", "The listed frequencies are harmonic, at Γ and transverse, with each degenerate set given once, and a negative one is imaginary. Stability away from Γ wasn't calculated.", "The values leave out spin–orbit coupling.", "The remaining notes are on the crystal's structure and ground state.", "In our tests on oxides, the gap in r²SCAN with a U missed measured ones by 0.5 eV on average, and was about as often too wide as too narrow."], "caution": "The crystal's structure or ground state is in some doubt; see the notes after the results.", "values": {"static_permittivity": null, "electronic_permittivity": 4.98, "ionic_permittivity": null, "refractive_index": 2.23, "principal_refractive_indices": [2.15, 2.271, 2.271], "birefringence": 0.121, "reflectance_below_the_gap": 0.145, "electronic_polarisability_Å3_per_formula_unit": 18.4, "static_permittivity_tensor": null, "electronic_permittivity_tensor": [[5.16, 0, 0], [0, 5.16, 0], [0, 0, 4.62]], "born_charges_e": [{"site": "In1", "mean": 2.3, "tensor": [[1.85, 0, 0], [0, 1.85, 0], [0, 0, 3.19]]}, {"site": "In2", "mean": 2.05, "tensor": [[1.91, 0, 0], [0, 1.91, 0], [0, 0, 2.34]]}, {"site": "In3", "mean": 2.06, "tensor": [[1.73, 0, 0], [0, 1.73, 0], [0, 0, 2.71]]}, {"site": "W", "mean": 4.06, "tensor": [[4.22, 0, 0], [0, 4.22, 0], [0, 0, 3.75]]}, {"site": "O1", "mean": -2.0, "tensor": [[-0.75, 0, 0], [0, -0.75, 0], [0, 0, -4.5]]}, {"site": "O2", "mean": -2.1, "tensor": [[-3.01, 1.13, 0.8], [1.13, -1.71, -0.46], [0.62, -0.36, -1.57]]}], "infrared_active_frequencies_cm-1": [-59, -46, 44, 61, 78, 80, 137, 243, 285, 288, 790, 799, 932], "permittivity_that_each_adds": null, "other_optical_frequencies_cm-1": [-77, -71, -39, 50, 77, 99, 137, 287, 291, 328, 784, 810, 937], "highest_polar_longitudinal_frequency_cm-1": 933}, "structure": {"cell": {"a": 6.162, "c": 8.229}, "sites": [["In", "1a", 0, 0, 0], ["In", "1b", 0, 0, 0.5], ["In", "2d", "1/3", "2/3", 0.1839], ["W", "2d", "1/3", "2/3", 0.6731], ["O", "2d", "1/3", "2/3", 0.454], ["O", "6i", 0.1766, 0.8234, 0.7461]], "relaxed_in": "r²SCAN+U (U = 3 eV on W)", "starting_structure": "a guess, made by putting other elements into another crystal's structure, and relaxing or resizing it with learned potentials"}, "ground_state": {"method": "r²SCAN+U", "program": "dft", "energy_above_hull_meV_per_atom": 228, "magnetic_order": "none"}, "notes_on_the_results": {"notes": ["The static permittivity is too unsure to count as a result. A vibration at Γ is imaginary, at 77i cm⁻¹, so in r²SCAN+U the crystal would distort, unless zero-point motion or heat holds it. The ions' response holds only at a minimum. Moving the atoms along the vibration at 77i cm⁻¹ would lower the space group to P321. From the electrons and the real vibrations alone, the static permittivity would be 13.3 in the plane of a and b and 9.12 along c, with a mean of 11.9. That leaves out a polar vibration that came out imaginary or at zero, so a real crystal's value may be far higher for a field along that vibration's dipole.", "The lowest optical vibration's kinetic energy is 100% O, and the highest one's 100% O.", "By site, the lowest vibration's kinetic energy is 100% O2.", "The structure's symmetry forbids piezoelectricity.", "The remaining notes are on the crystal's structure and ground state.", "The lowest calculated mixture of competing phases rests on the fitted energy of W, with which that metal's compounds are usually off by 0.1 eV for each of its atoms, and seldom by over 0.3. Alloys and other metal-rich compounds of W are left out in r²SCAN+U, and one of them might lower the mixture."]}, "run_times": {"this_property": ["r²SCAN+U DFPT Γ-point phonons, permittivity and Born charges with their ground state (14 atoms, 72 k-points, further k-points of its own for the field's response): 48 s on 16 vCPUs (AMD EPYC)."]}}